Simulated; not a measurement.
{"formula": "V2OF5", "space_group": "P1", "property": "Bader charges", "method": {"name": "r²SCAN+U (U = 1 eV on V), with Bader's analysis of the density", "program": "our DFT code", "known_error": "In our tests on over 100 crystals, our DFT code's and VASP's mean charges of an element differed by 0.01 e in the median, and by about 0.3 e at most, in perchlorates, where our DFT code's match a calculation with all the electrons."}, "notes": ["Sites are numbered by element in the order of the structure's list, and are given only where an element's atoms differ by 0.05 e or more.", "A Bader charge is not an oxidation state: in a salt it's usually smaller, and in an alloy it also counts how the atoms share the space.", "Our own script averages the atoms' charges, and gives any maximum of the density on a bond between two like atoms of a non-metal or metalloid to those atoms.", "The remaining notes are on the crystal's structure and ground state.", "In our tests on five chlorides and bromides, the gap in r²SCAN with a U was up to 1.5 eV too narrow. We have tested no fluoride, whose gap may be several eV too narrow.", "r²SCAN+U can choose the wrong magnetic order, or give one to a crystal that really has none."], "caution": "The crystal's structure or ground state is in some doubt; see the notes after the results.", "structure": {"cell": {"a": 5.113, "b": 5.102, "c": 13.264, "alpha": 90.24, "beta": 90.07, "gamma": 119.56}, "sites": [["V", "1a", 0, 0, 0], ["V", "1a", 0.0187, 0.9918, 0.5085], ["V", "1a", 0.3538, 0.6375, 0.3342], ["V", "1a", 0.3721, 0.6688, 0.8416], ["V", "1a", 0.677, 0.3321, 0.1752], ["V", "1a", 0.6971, 0.3009, 0.6671], ["O", "1a", 0.4256, 0.4245, 0.2589], ["O", "1a", 0.7199, 0.9255, 0.9235], ["O", "1a", 0.7671, 0.0848, 0.5935], ["F", "1a", 0.0059, 0.3859, 0.7645], ["F", "1a", 0.0126, 0.6022, 0.2596], ["F", "1a", 0.0785, 0.3235, 0.4235], ["F", "1a", 0.1113, 0.7332, 0.9291], ["F", "1a", 0.2884, 0.9163, 0.4226], ["F", "1a", 0.3107, 0.3373, 0.9261], ["F", "1a", 0.3576, 0.0699, 0.089], ["F", "1a", 0.3587, 0.2679, 0.5893], ["F", "1a", 0.4113, 0.9915, 0.757], ["F", "1a", 0.6124, 0.585, 0.7524], ["F", "1a", 0.6209, 0.0066, 0.2598], ["F", "1a", 0.6838, 0.7205, 0.4272], ["F", "1a", 0.7625, 0.6758, 0.0936], ["F", "1a", 0.9687, 0.2742, 0.0909], ["F", "1a", 0.967, 0.6696, 0.5956]], "relaxed_in": "r²SCAN+U (U = 1 eV on V)", "starting_structure": "a calculated one from the Materials Project"}, "values": {"mean_charges_e": {"V": 2.24, "O": -0.9, "F": -0.72}, "charges_of_unlike_sites_e": {"V1": 2.28, "V2": 2.19, "V3": 2.29, "V4": 2.19, "V5": 2.19, "V6": 2.29}, "mean_basin_volumes_Å3": {"V": 7.3, "O": 14.8, "F": 14.0}}, "ground_state": {"method": "r²SCAN+U", "program": "our DFT code", "energy_above_hull_meV_per_atom": 0, "magnetic_order": "ferrimagnetic", "kind_of_order_is_decided_in_this_method": false}, "notes_on_the_results": {"notes": ["The remaining notes are on the crystal's structure and ground state.", "The magnetic order is undecided, since the lowest states are too close to rank with confidence."]}, "run_times": {"this_property": ["Our DFT code, r²SCAN+U single point with Bader charges (24 atoms, 160 k-points, spin-polarised): 3.5 min on 16 vCPUs (AMD EPYC)."]}}